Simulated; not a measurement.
{"formula": "Rb2NaLaBr6", "space_group": "P2_1/c", "property": "effective masses", "method": {"name": "r²SCAN+rVV10 without spin–orbit coupling or phonons, as the bare bands' conductivity masses, averaged over each edge's carriers at 300 K", "program": "The DFT code and BoltzTraP2 26.3.1"}, "notes": ["A carrier's mass is the harmonic mean over directions.", "The distance to the next band is the least at one k-point, among the states within 0.1 eV of the edge.", "A density-of-states mass gives the effective density of states at 300 K, and can lie under the conductivity mass where a band isn't parabolic.", "Values are capped at 50 mₑ. A heavier mass is only rough, and the interpolation's noise can make it far too light.", "Coordinates of k are in the reciprocal axes of the conventional cell.", "The remaining notes are on the crystal's structure and ground state.", "The gap of a halide in r²SCAN+rVV10 is typically 25 to 35% too narrow, by our tests."], "caution": "Some of these results are doubtful; see the notes after them.", "structure": {"cell": {"a": 7.684, "b": 8.223, "c": 13.498, "beta": 123.81}, "sites": [["Rb", "4e", 0.2207, 0.0789, 0.749], ["Na", "2a", 0, 0, 0], ["La", "2d", 0.5, 0, 0.5], ["Br", "4e", 0.1402, 0.1938, 0.4521], ["Br", "4e", 0.2645, 0.697, 0.4532], ["Br", "4e", 0.3435, 0.0202, 0.2475]], "relaxed_in": "r²SCAN+rVV10", "starting_structure": "a calculated one from the Alexandria database"}, "values": {"electron_mass_mₑ": "over 50", "electron_masses_by_direction_mₑ": {"at 9° from c": "over 50", "along b": "over 50", "at 9° from the normal to the bc plane": "over 50"}, "electron_density_of_states_mass_mₑ": 36, "effective_density_of_conduction_states_at_300_K_per_cm3": 5.4e+21, "conduction_bottom_at": "Γ", "distance_to_the_next_conduction_band_eV": 0.0, "hole_mass_mₑ": 17, "hole_masses_by_direction_mₑ": {"at 4° from [10−1]": 14, "at 24° from the normal to the bc plane": 17, "along b": 18}, "hole_density_of_states_mass_mₑ": 19, "effective_density_of_valence_states_at_300_K_per_cm3": 2.1e+21, "valence_top_at": "near k = (0.02, 0.28, −0.17)", "distance_to_the_next_valence_band_eV": 0.0}, "ground_state": {"method": "r²SCAN+rVV10", "program": "dft", "energy_above_hull_meV_per_atom": 39, "magnetic_order": "none"}, "notes_on_the_results": {"notes": ["The conduction band comes within 0.02 eV of its bottom at a point near k = (0.02, 0.28, −0.17) too.", "Electrons, whose edge lies at Γ: 930 mₑ at 9° from c, 1400 along b and 1500 at 9° from the normal to the bc plane, with a harmonic mean of 1200. Their band comes within 0.02 eV of that edge at a point near k = (0.02, 0.28, −0.17), where the gap counts as direct. Their density-of-states mass, with all bands and valleys, is 35.8 mₑ. At the edge's own wavevector, the next band lies 0.01 eV higher. Among the states within 0.1 eV of the edge, that vertical distance falls to zero.", "HSE06 puts the valence top at Γ, so the holes' masses may differ from these.", "With spin–orbit coupling the conduction bottom is at the zone-boundary point k = (0.5, 0, 0), so the electrons' masses may differ from these.", "With spin–orbit coupling the valence top is at Γ, so the holes' masses may differ from these.", "The interpolation failed our checks on a uniform k-mesh of 72 points, so these masses are from one of 216, with any finer points near the band edges."], "on_the_method": {"known_error": "We have no test on bands as narrow as its electrons' and holes', whose masses depend strongly on the functional, and whose real carriers often hop as small polarons."}}, "run_times": {"this_property": ["r²SCAN+rVV10 single point with band energies, 11 runs (20 atoms, 18 k-points): from 11 s (bands at 25 k-points) to 91 s (bands at 755 k-points) on 16 vCPUs (Intel Xeon), summing to 9.0 min.", "r²SCAN+rVV10 single point with band energies, 2 runs (20 atoms, 18 k-points, bands at 2 k-points): 16 to 19 s each on 4 vCPUs (Intel Xeon).", "BoltzTraP2, band interpolation and Boltzmann transport (20 atoms, 30 bands, 433 irreducible k-points): 6 s on 4 vCPUs (AMD EPYC).", "BoltzTraP2, band interpolation and Boltzmann transport (20 atoms, 30 bands, 1,383 irreducible k-points): 58 s on 32 vCPUs (Intel Xeon).", "Together these used 3.0 vCPU-hours."]}}